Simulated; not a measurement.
{"formula": "BaMn2As2", "space_group": "I4/mmm", "property": "the gap and the moments in HISS, a hybrid with two range separations", "method": {"name": "a middle-range hybrid, starting from the crystal as relaxed in r²SCAN", "program": "dft", "run_in": "HISS", "in_general": "HISS has exact exchange only at middle range (Lucero et al., 2012). Spin–orbit coupling and zero-point motion are left out. Allowing for those, in our tests it usually beat HSE06 in main-group semiconductors above 1.5 eV (tetrahedral ones mostly within 0.3), copper and silver halides, and wide-gap ionic crystals, though there it stays too narrow. Narrower gaps were too wide, and transition-metal oxides' by up to 3 eV. The DFT code gives the levels and the moments, and our own scripts find the band edges among them.", "caveats": ["The authors of HISS fitted its three parameters partly to the band gaps of a small set of solids, and this crystal may have been among them."]}, "notes": ["The DFT code calculated the crystal as relaxed in r²SCAN, with no atom moved and in its magnetic order, in HISS, which has exact exchange only at middle range, on PBE: at most 36%, where two electrons are 0.8 Å apart, and none where they meet or are far apart."], "structure": {"cell": {"a": 4.162, "c": 13.491}, "sites": [["Ba", "2a", 0, 0, 0], ["Mn", "4d", 0, 0.5, 0.25], ["As", "4e", 0, 0, 0.3593]], "relaxed_in": "r²SCAN", "starting_structure": "a calculated one from the Materials Project"}, "values": {"band_gap_by_HISS_in_eV": 1.26, "excess_of_the_least_direct_gap_over_the_band_gap_by_HISS_in_eV": 0.33}, "notes_on_the_results": {"notes": ["Band gap (HISS): 1.26 eV, indirect, from Γ to the zone-boundary point k = (0, 0, 1). The least direct gap is 1.59 eV, at the zone-boundary point k = (0, 0, 1). r²SCAN's own gap is 0.59 eV, from Γ to a point near k = (0, 0, 0.65), and its least direct gap is 0.79 eV. Here k is in the reciprocal axes of the conventional cell.", "Moments in HISS: Mn 4.26 (3.94 before) μB, with a net moment of 0.00 μB per formula unit."]}, "run_times": {"this_calculation": ["HISS single point with band energies, 2 runs (5 atoms, 75 k-points, spin-polarised): 47 s (bands at 1 k-point) and 62 s (bands at 4 k-points) on 16 vCPUs."]}}